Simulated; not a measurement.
{"formula": "Ti3Mn2Ga3", "space_group": "P-62m", "property": "magnetocrystalline anisotropy and orbital moments", "method": {"name": "r²SCAN with spin–orbit coupling, in the projected form, by second variation, summed by tetrahedra, without the spins' canting", "program": "dft", "known_error": "On 20 ferromagnetic metals in our tests, given their measured structures and orders, it had the measured easy direction for 16 and the anisotropy constant within a factor of two for 10, but another order can reverse its sign. r²SCAN has no unique form for spins that can tilt. On 60 random magnets with small cells, in the DFT code but with smearing, older PAW data and coarser k-meshes, the spin–orbit part in its multicollinear form, which we trust less, differed from the projected form's by a median of 21%, and had the other sign for 6."}, "notes": ["The anisotropy is for 0 K, and includes the dipolar energy. We haven't tested the orbital moments against measurements.", "The remaining notes are on the crystal's structure and ground state.", "r²SCAN can give a metal moments that are too large, or that the real one lacks, and can choose the wrong order."], "values": {"anisotropy_constant_MJ_per_m3": -0.099, "anisotropy_energy_meV_per_magnetic_atom": -0.038, "easy_plane_at_right_angles_to": "c", "direction_is_clear_of_the_k_point_error": true, "field_that_turns_it_out_of_the_plane_T": 0.75, "spin_magnetisation_T": 0.33, "orbital_moments_μB": {"spins along c": {"Ti": -0.011, "Mn": 0.006}, "spins along a": {"Ti": -0.012, "Mn": 0.006}}}, "structure": {"cell": {"a": 6.702, "c": 3.171}, "sites": [["Ti", "3f", 0.4117, 0, 0], ["Mn", "2d", "1/3", "2/3", 0.5], ["Ga", "3g", 0.7623, 0, 0.5]], "relaxed_in": "r²SCAN", "starting_structure": "a calculated one from the Alexandria database"}, "ground_state": {"method": "r²SCAN", "program": "dft", "energy_above_hull_meV_per_atom": 109, "magnetic_order": "ferrimagnetic"}, "notes_on_the_results": {"notes": ["Spin–orbit coupling is added to the collinear state by second variation. In r²SCAN the spin moments within atomic spheres are Ti −0.67, Mn 2.95, Ga 0.03 μB. The magnetic atoms are taken to be those of Mn.", "The spins lie in the plane at right angles to c. Along c they cost 0.0381 meV per magnetic atom more, so K = −0.099 MJ/m³, to within about 0.023 from the k-points and how they are summed.", "In meV per magnetic atom, the energy along a less that along c is made of −0.051 from spin–orbit coupling in second variation with smearing, −0.002 from removing the smearing and +0.015 from the dipolar fields between the atoms (without a sample's shape). Half the change in each element's spin–orbit energy is Ti −0.014, Mn −0.043, Ga +0.006. That splits what two elements cause together equally between them, and would add up to the first part if second order were exact.", "Orbital moments are means over a site's atoms, projected on orthogonalised (Löwdin) atomic orbitals, in second variation, and positive where parallel to the atom's spin.", "As a magnet it has no easy axis, and so no magnetic hardness.", "The dipolar part is summed over the spin density of the run without spin–orbit coupling. It leaves out each atom's field on itself, taking an atom to be all the points that lie nearest to it. With touching spheres as the atoms, it would be +0.012 meV per magnetic atom, in place of +0.015.", "In its projected form, r²SCAN sees the spin density only along the direction that is being tested, so a tilt of the spins away from that direction has no exchange field. Symmetry lets the spins cant when they lie along some of these directions. The projected form leaves out the energy of that canting, which can exceed the whole anisotropy, and reverse its sign.", "The finest k-mesh has 3,456 points. The directions' energies are summed on it by tetrahedra, which have no smearing but converge more slowly with the k-mesh. The density, the spin and orbital moments and the elements' shares have a Gaussian smearing of 0.1 eV. The PAW data and the cutoff, of 528 eV, are the defaults of the DFT code."]}, "run_times": {"this_property": ["r²SCAN single point (8 atoms, 432 k-points, spin-polarised): 32 s on 4 vCPUs (Intel Xeon).", "NumPy and SciPy, dipolar sum over the spin density: 5 s on 4 vCPUs (Intel Xeon).", "r²SCAN single point with force-theorem magnetic anisotropy, continued from the converged state (8 atoms, 432 k-points, 3,456-point k-mesh for the non-self-consistent bands, spin-polarised): 3.9 min on 4 vCPUs (Intel Xeon).", "Together these used 18 vCPU-minutes."]}}